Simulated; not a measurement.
{"formula": "V5As", "space_group": "Cmmm", "property": "relaxed structure and formation energy", "method": {"name": "r²SCAN", "program": "dft", "known_error": "On magnetic metals in our tests, it missed measured formation enthalpies by 0.08 eV per atom and volumes by 2% on average. Its competing phases and elements may have used any of our builds. Put on one zero, their energies agreed within 0.13 meV per atom in nine of ten, but about one magnetic run in fifty ended in another state."}, "notes": ["A learned potential took the relaxation's first steps, and DFT finished it. No distortion of lower symmetry was looked for, except any that an order of spins or orbitals brings, so the crystal may be unstable against one.", "The hull is built from a list of measured and predicted phases of these elements, in the same method. Most of those were relaxed by a learned potential and then loosely by DFT, which in a few left the potential's cell as it was.", "In our tests the cohesive energies of 22 transition metals missed by 0.4 eV per atom on average, and a compound carries its elements' errors in proportion.", "The states at the Fermi level are averaged over about 0.1 eV.", "A label such as V1 counts that element's sites, in the structure's order.", "The formation energy is relative to bcc V and black As (not its usual form).", "Our list of phases has no other structure of this formula, so none was compared."], "caution": "Some of these results are doubtful; see the notes after them.", "structure": {"cell": {"a": 4.095, "b": 12.174, "c": 3.199}, "sites": [["V", "2a", 0, 0, 0], ["V", "4i", 0, 0.3306, 0], ["V", "4j", 0, 0.1613, 0.5], ["As", "2c", 0.5, 0, 0.5]], "relaxed_in": "r²SCAN", "before_relaxation": {"source": "a calculated one from the Alexandria database", "space_group": "Cmmm", "cell": {"a": 4.136, "b": 12.273, "c": 3.194}, "sites": [["V", "2a", 0, 0, 0], ["V", "4i", 0, 0.3304, 0], ["V", "4j", 0, 0.162, 0.5], ["As", "2c", 0.5, 0, 0.5]]}}, "values": {"formation_energy_eV_per_atom": -0.277, "energy_above_hull_meV_per_atom": 74, "cohesive_energy_eV_per_atom": 4.65, "band_gap_eV": 0.0, "states_at_fermi_level_per_eV_per_atom": 0.55, "unenhanced_sommerfeld_coefficient_mJ_per_K2_per_mol_of_atoms": 1.29, "density_g_per_cm3": 6.86, "volume_Å3_per_atom": 13.29, "magnetic_order": "ferromagnetic", "kind_of_order_is_decided_in_this_method": true, "net_moment_μB_per_formula_unit": 0.34, "dimensions_of_bonding": 3, "is_polar": false, "nearest_neighbours_Å": {"V–V": 2.53, "V–As": 2.6}, "neighbours": {"V1": "10 V (4 at 2.53, 4 at 2.91 and 2 at 3.20 Å) and 4 As at 2.60 Å", "V2": "12 V at 2.60 to 3.20 Å and 2 As at 2.61 Å", "V3": "12 V (8 at 2.53 to 2.61 and 4 at 2.98 to 3.20 Å) and 2 As at 2.84 Å", "As": "12 V (4 at 2.60, 4 at 2.61 and 4 at 2.84 Å) [distorted AsV₁₂ cuboctahedron]"}, "lowest_mixture_of_other_formulas": [{"formula": "V3As", "space_group": "Pm-3n", "share_of_atoms": 0.667, "formation_energy_eV_per_atom": -0.527, "structure_is_from": "the Materials Project"}, {"formula": "V", "share_of_atoms": 0.333}], "energy_above_that_mixture_meV_per_atom": 74}, "notes_on_the_results": {"notes": ["Through its 4 As, V1 shares edges with 12 V, and corners with 20 V (V–As–V 112 to 180°). Through their 2 As, V2 and V3 each share edges with 3 V, and corners with 16 V (V–As–V 57 to 180°).", "DFT often gives a metal weak moments that the real one lacks, so this one's may not be real."]}, "run_times": {"relaxation_and_ground_state": ["The learned potential PET-OMat, first guess at the structure, which DFT may not use (6 atoms): 10 s on 4 vCPUs (AMD EPYC).", "r²SCAN single point, 9 runs (6 atoms): from 7 s (120 k-points, spin-polarised) to 20 s (1,080 k-points, spin-polarised) on 4 vCPUs (AMD EPYC), summing to 99 s.", "r²SCAN single point, 5 runs (12 atoms, spin-polarised): from 10 s (288 k-points, light settings) to 17 s (540 k-points) on 16 vCPUs (AMD EPYC), summing to 65 s.", "r²SCAN relaxation, 2 runs (spin-polarised): 15 s (6 atoms, 432 k-points, 7 steps) and 71 s (12 atoms, 540 k-points, 5 steps) on 16 vCPUs.", "r²SCAN single point with band energies (6 atoms, 1,080 k-points, bands at 415 k-points, spin-polarised): 14 s on 16 vCPUs (AMD EPYC).", "Together these used 51 vCPU-minutes."]}}